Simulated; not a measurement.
{"material": "amorphous B₀.₇Ga₀.₃O₁.₂₉N₀.₁₄ on GaAs", "family": "amorphous insulators on silicon, germanium and other cubic channels", "design": {"channel": "GaAs", "host": "B", "guest": "Ga", "share": 0.3, "nitrogen": 0.1}, "what": "one cell of amorphous B₀.₇Ga₀.₃O₁.₂₉N₀.₁₄", "formula": "Ga16B38N8O69", "method": "Quenched from the melt with the learned potential PET-MAD, which also gave the vibrations, and relaxed with its cell in r²SCAN (our DFT code). The gap with vibrations is from one snapshot, so its difference from the gap at rest is noisy. A gap is at Γ. It passes over one filled level for every 20 anions, and up to as many empty ones that are spread over fewer than ten atoms. The optical permittivity is from r²SCAN in VASP.", "check_against_measurements": {"summary": "This method failed its check, against internal photoemission from one group on 12 channels and photoemission from seven groups on silicon. Between channels, a change in the insulator's conduction edge over the channel's valence edge was 0.68 eV off (root mean square), where 0.5 was allowed and predicting no change gives 0.70. A change of insulator was 0.69 eV off for electrons, against 0.64, and 0.87 for holes, against 0.92. Without silica, both were about twice as far off as predicting no change. Against internal photoemission, the conduction edges of insulators other than silica lay 0.5 eV too low on silicon, on average, and 0.5 eV too high on germanium. Barriers for holes were 0.7 eV too high on average, and Al₂O₃'s and HfO₂'s on silicon 0.9 to 2.3 eV too high. Nine of the alloy channels weren't compared, SiGe among them. The channel's gap, which the barrier for electrons subtracts, is unchecked, as are the density, the permittivity and the bonds.", "properties": {}}, "caveats": ["By our own rule, a cell is partly crystallised if its cations' strongest Bragg peak is over half a perfect crystal's. Glassy ones have 0.15 to 0.4 of it, and some lie between.", "The hybrid's gaps of these glasses can miss those of real films by about 2 eV either way. Silica's is 9.9 eV against a measured 8.9 (Afanas'ev and Stesmans, 2000)."], "quench_ps": 13.8, "partly_crystallised": false, "density_g_cm3": 2.266, "optical_permittivity_zz": 2.266, "gap_ev": {"r2scan": 3.496, "hse06": 4.569, "dielectric_dependent_pbe0": 7.139, "dielectric_dependent_pbe0_with_vibrations": 6.684}, "cations": {"B": {"anions_around": 3.026, "median_bond_angstrom": 1.373}, "Ga": {"anions_around": 4.0, "median_bond_angstrom": 1.87}}, "largest_force_left_ev_angstrom": 0.25, "structure_from_learned_potential": {"lattice_angstrom": [[12.624, 0.0, 0.0], [0.0, 12.624, 0.0], [0.0, 0.0, 12.624]], "sites_fractional": [["O", 0.2326, 0.0277, 0.8336], ["B", 0.9565, 0.2408, 0.1626], ["B", 0.5011, 0.7356, 0.3748], ["O", 0.0446, 0.9027, 0.9708], ["O", 0.393, 0.5423, 0.558], ["O", 0.8223, 0.2583, 0.5321], ["O", 0.2991, 0.3061, 0.3767], ["O", 0.2989, 0.496, 0.0509], ["B", 0.5306, 0.1512, 0.7659], ["O", 0.2701, 0.8282, 0.2639], ["B", 0.2071, 0.3941, 0.757], ["O", 0.8015, 0.7967, 0.5985], ["N", 0.6898, 0.3065, 0.9994], ["Ga", 0.0939, 0.9141, 0.4845], ["O", 0.4791, 0.6561, 0.4427], ["O", 0.6862, 0.6274, 0.1255], ["O", 0.8668, 0.97, 0.5546], ["Ga", 0.0796, 0.1155, 0.6714], ["B", 0.2471, 0.8121, 0.3763], ["O", 0.1271, 0.4267, 0.688], ["O", 0.0573, 0.8515, 0.6098], ["O", 0.4407, 0.3303, 0.5072], ["Ga", 0.5006, 0.8374, 0.0415], ["O", 0.4009, 0.8665, 0.1381], ["O", 0.8529, 0.241, 0.9103], ["B", 0.2018, 0.3053, 0.448], ["O", 0.5013, 0.377, 0.1261], ["O", 0.4562, 0.677, 0.7592], ["B", 0.9172, 0.0143, 0.4642], ["B", 0.8002, 0.8858, 0.5352], ["B", 0.947, 0.2351, 0.9612], ["Ga", 0.3068, 0.9194, 0.8818], ["O", 0.9202, 0.8444, 0.7409], ["O", 0.5025, 0.7082, 0.9812], ["B", 0.752, 0.2814, 0.9089], ["O", 0.1783, 0.3791, 0.8611], ["B", 0.6833, 0.8305, 0.3803], ["B", 0.1234, 0.4186, 0.5816], ["N", 0.1016, 0.3128, 0.3854], ["B", 0.7578, 0.3404, 0.5573], ["O", 0.626, 0.9385, 0.8574], ["O", 0.6433, 0.8585, 0.0776], ["B", 0.414, 0.3164, 0.4081], ["B", 0.8655, 0.3818, 0.2779], ["B", 0.8167, 0.4347, 0.4054], ["O", 0.7393, 0.8065, 0.2937], ["O", 0.7712, 0.4375, 0.3041], ["Ga", 0.7175, 0.8796, 0.951], ["O", 0.7296, 0.7272, 0.9243], ["B", 0.0835, 0.2163, 0.3245], ["O", 0.0663, 0.4002, 0.0119], ["O", 0.8682, 0.7768, 0.1112], ["O", 0.3344, 0.8349, 0.7616], ["B", 0.9952, 0.9059, 0.2936], ["O", 0.6306, 0.2853, 0.2303], ["B", 0.3394, 0.3062, 0.2702], ["Ga", 0.1449, 0.7404, 0.2091], ["B", 0.0949, 0.3462, 0.9214], ["B", 0.0697, 0.508, 0.029], ["B", 0.1585, 0.1271, 0.4706], ["O", 0.4504, 0.93, 0.9294], ["Ga", 0.6291, 0.6261, 0.9966], ["O", 0.7103, 0.3018, 0.8107], ["O", 0.1813, 0.1819, 0.7437], ["O", 0.0319, 0.208, 0.2314], ["O", 0.3336, 0.5511, 0.3762], ["O", 0.0917, 0.7588, 0.0736], ["O", 0.9924, 0.5521, 0.09], ["O", 0.6225, 0.167, 0.7123], ["B", 0.9027, 0.1889, 0.5465], ["Ga", 0.7276, 0.757, 0.1625], ["O", 0.1429, 0.5699, 0.9784], ["N", 0.9237, 0.4043, 0.374], ["O", 0.5808, 0.8025, 0.3993], ["O", 0.2042, 0.617, 0.2506], ["B", 0.2609, 0.6232, 0.3417], ["O", 0.4755, 0.2401, 0.7953], ["O", 0.2289, 0.8415, 0.9741], ["O", 0.4248, 0.3205, 0.9522], ["O", 0.2267, 0.895, 0.4363], ["N", 0.9764, 0.9429, 0.3996], ["N", 0.8413, 0.9587, 0.9619], ["O", 0.1278, 0.051, 0.5437], ["O", 0.0363, 0.2574, 0.9007], ["O", 0.2466, 0.7102, 0.41], ["B", 0.4005, 0.5826, 0.4603], ["O", 0.2099, 0.211, 0.5116], ["Ga", 0.947, 0.9451, 0.8645], ["O", 0.959, 0.1983, 0.0622], ["B", 0.2505, 0.5503, 0.9712], ["B", 0.5333, 0.3254, 0.22], ["O", 0.4413, 0.7527, 0.2848], ["O", 0.7632, 0.4319, 0.4982], ["O", 0.4904, 0.0538, 0.7951], ["B", 0.3937, 0.7543, 0.7584], ["O", 0.2158, 0.3946, 0.5233], ["O", 0.9617, 0.9614, 0.2063], ["O", 0.9641, 0.1905, 0.6339], ["O", 0.8037, 0.6993, 0.7567], ["O", 0.31, 0.1928, 0.8799], ["Ga", 0.9204, 0.9148, 0.0809], ["B", 0.0023, 0.8966, 0.6846], ["B", 0.0211, 0.3829, 0.4248], ["O", 0.6817, 0.33, 0.632], ["B", 0.527, 0.974, 0.8589], ["O", 0.0538, 0.8124, 0.2901], ["B", 0.2425, 0.1328, 0.8168], ["B", 0.6728, 0.2652, 0.7176], ["B", 0.3983, 0.251, 0.8715], ["O", 0.7311, 0.8937, 0.4551], ["O", 0.2884, 0.302, 0.1793], ["N", 0.5648, 0.5165, 0.922], ["Ga", 0.4465, 0.5969, 0.8896], ["B", 0.3767, 0.8169, 0.2275], ["O", 0.1291, 0.1242, 0.3657], ["N", 0.8706, 0.3107, 0.1919], ["B", 0.1275, 0.8367, 0.001], ["N", 0.4502, 0.3126, 0.2993], ["Ga", 0.5659, 0.384, 0.9795], ["Ga", 0.359, 0.3732, 0.0756], ["Ga", 0.7361, 0.3006, 0.1358], ["O", 0.9208, 0.1218, 0.4605], ["B", 0.8413, 0.7768, 0.6952], ["Ga", 0.9548, 0.6806, 0.0455], ["O", 0.3106, 0.3872, 0.728], ["O", 0.0338, 0.4295, 0.5248], ["Ga", 0.3524, 0.4111, 0.5928], ["B", 0.8189, 0.6983, 0.8658], ["O", 0.9148, 0.6793, 0.9067], ["O", 0.0222, 0.9907, 0.7431], ["O", 0.3045, 0.5947, 0.8899]]}, "structure_after_r2scan": {"lattice_angstrom": [[12.679, 0.091, -0.152], [0.091, 13.191, 0.77], [-0.152, 0.77, 12.063]], "sites_fractional": [["O", 0.2185, 0.0306, 0.8547], ["B", 0.9309, 0.3151, 0.1782], ["B", 0.511, 0.7225, 0.4263], ["O", 0.0317, 0.8763, 0.9652], ["O", 0.4043, 0.5214, 0.632], ["O", 0.8166, 0.2405, 0.5197], ["O", 0.3032, 0.3516, 0.3778], ["O", 0.3138, 0.4968, 0.0173], ["B", 0.515, 0.1454, 0.7619], ["O", 0.2804, 0.8222, 0.2632], ["B", 0.2166, 0.3712, 0.7931], ["O", 0.8459, 0.773, 0.5504], ["N", 0.6963, 0.3623, 0.9955], ["Ga", 0.1107, 0.9539, 0.4599], ["O", 0.4808, 0.6521, 0.5103], ["O", 0.7019, 0.5719, 0.0771], ["O", 0.8229, 0.946, 0.4689], ["Ga", 0.0852, 0.109, 0.6707], ["B", 0.2549, 0.832, 0.3793], ["O", 0.1474, 0.4225, 0.7185], ["O", 0.072, 0.8691, 0.5849], ["O", 0.4527, 0.3517, 0.5113], ["Ga", 0.4982, 0.7901, 0.0272], ["O", 0.4131, 0.7817, 0.1421], ["O", 0.8407, 0.2709, 0.9034], ["B", 0.215, 0.3232, 0.4571], ["O", 0.4919, 0.3849, 0.1002], ["O", 0.4287, 0.7154, 0.7205], ["B", 0.9052, 0.008, 0.4323], ["B", 0.8156, 0.844, 0.4617], ["B", 0.9249, 0.2762, 0.9733], ["Ga", 0.2965, 0.9193, 0.8871], ["O", 0.9284, 0.8392, 0.7098], ["O", 0.5036, 0.6863, 0.9442], ["B", 0.7379, 0.298, 0.9228], ["O", 0.1953, 0.3527, 0.9036], ["B", 0.6865, 0.7544, 0.3559], ["B", 0.1415, 0.4158, 0.6068], ["N", 0.1097, 0.3403, 0.4002], ["B", 0.7791, 0.3145, 0.5796], ["O", 0.6045, 0.9194, 0.8333], ["O", 0.6435, 0.8023, 0.0553], ["B", 0.4185, 0.3549, 0.407], ["B", 0.8655, 0.4402, 0.2982], ["B", 0.8282, 0.4507, 0.4411], ["O", 0.6681, 0.6988, 0.2719], ["O", 0.7796, 0.4934, 0.3408], ["Ga", 0.7046, 0.8475, 0.919], ["O", 0.7299, 0.7074, 0.8877], ["B", 0.0786, 0.2613, 0.3332], ["O", 0.0869, 0.3989, 0.0455], ["O", 0.8637, 0.7374, 0.1169], ["O", 0.3083, 0.8613, 0.7528], ["B", 0.9922, 0.9107, 0.2789], ["O", 0.6329, 0.3871, 0.2321], ["B", 0.3409, 0.3387, 0.2663], ["Ga", 0.1475, 0.7433, 0.2298], ["B", 0.1, 0.345, 0.9578], ["B", 0.0853, 0.5036, 0.0405], ["B", 0.174, 0.151, 0.4674], ["O", 0.4418, 0.908, 0.9305], ["Ga", 0.626, 0.6018, 0.9417], ["O", 0.6623, 0.2546, 0.8565], ["O", 0.1719, 0.1831, 0.7475], ["O", 0.0044, 0.2681, 0.252], ["O", 0.3198, 0.5747, 0.458], ["O", 0.0933, 0.7397, 0.0863], ["O", 0.0154, 0.544, 0.1064], ["O", 0.6133, 0.1543, 0.7177], ["B", 0.8984, 0.1719, 0.5426], ["Ga", 0.724, 0.6918, 0.14], ["O", 0.1426, 0.5644, 0.964], ["N", 0.9307, 0.427, 0.3992], ["O", 0.6104, 0.7598, 0.4343], ["O", 0.1979, 0.6291, 0.3104], ["B", 0.2541, 0.6471, 0.4032], ["O", 0.4586, 0.2341, 0.764], ["O", 0.2213, 0.8314, 0.9796], ["O", 0.4254, 0.31, 0.9333], ["O", 0.239, 0.9234, 0.41], ["N", 0.9891, 0.9696, 0.3709], ["N", 0.8267, 0.9192, 0.9337], ["O", 0.147, 0.0659, 0.5401], ["O", 0.0234, 0.2848, 0.9247], ["O", 0.2466, 0.7411, 0.4452], ["B", 0.4012, 0.5853, 0.5349], ["O", 0.236, 0.2201, 0.5075], ["Ga", 0.9392, 0.9178, 0.8439], ["O", 0.9129, 0.2692, 0.0837], ["B", 0.2494, 0.5543, 0.943], ["B", 0.5317, 0.3761, 0.2097], ["O", 0.4432, 0.7615, 0.3411], ["O", 0.7811, 0.4156, 0.5374], ["O", 0.4723, 0.0528, 0.8025], ["B", 0.3661, 0.7862, 0.7351], ["O", 0.2308, 0.387, 0.5515], ["O", 0.9295, 0.9387, 0.186], ["O", 0.9682, 0.1829, 0.6271], ["O", 0.8291, 0.6896, 0.7309], ["O", 0.3142, 0.1794, 0.8823], ["Ga", 0.8972, 0.8773, 0.0694], ["B", 0.0145, 0.8965, 0.6633], ["B", 0.0315, 0.4014, 0.4454], ["O", 0.736, 0.2919, 0.681], ["B", 0.512, 0.9613, 0.853], ["O", 0.0643, 0.8305, 0.289], ["B", 0.2377, 0.1319, 0.8278], ["B", 0.6729, 0.2334, 0.7489], ["B", 0.3813, 0.2591, 0.8421], ["O", 0.7772, 0.8083, 0.3681], ["O", 0.2879, 0.3161, 0.1778], ["N", 0.5483, 0.5137, 0.8639], ["Ga", 0.4319, 0.6007, 0.839], ["B", 0.3857, 0.7872, 0.2458], ["O", 0.1277, 0.1659, 0.363], ["N", 0.8627, 0.3977, 0.198], ["B", 0.1208, 0.82, 0.0039], ["N", 0.4505, 0.3554, 0.2937], ["Ga", 0.555, 0.3867, 0.9503], ["Ga", 0.3534, 0.3661, 0.0481], ["Ga", 0.7309, 0.4193, 0.1246], ["O", 0.9133, 0.0988, 0.4733], ["B", 0.8676, 0.7649, 0.6601], ["Ga", 0.965, 0.665, 0.05], ["O", 0.3173, 0.3454, 0.7631], ["O", 0.051, 0.4355, 0.5493], ["Ga", 0.3699, 0.3908, 0.6209], ["B", 0.8295, 0.6881, 0.8458], ["O", 0.9205, 0.6773, 0.9046], ["O", 0.0247, 0.9782, 0.7281], ["O", 0.2892, 0.6065, 0.8497]]}, "run_times": ["r²SCAN and HSE06 on the channel's crystal in our DFT code (8 atoms): 46 s on 16 vCPUs (Intel Xeon).", "melt, quench and vibrations of the glass with PET-MAD, 6 runs (131 atoms): 2,959 to 3,102 s each on 4 vCPUs (AMD EPYC).", "r²SCAN relaxation of the glass in our DFT code, 6 runs (131 atoms): 230 to 887 s each on 16 vCPUs (AMD EPYC, Intel Xeon).", "levels of the glass in our DFT code, once with HSE06 and twice with dielectric-dependent PBE0, 6 runs (131 atoms): 366 to 806 s each on 16 vCPUs (AMD EPYC, Intel Xeon).", "melt and quench of the insulator on the channel with PET-MAD, 10 runs (267 atoms): 1,077 to 2,590 s each on 16 vCPUs (AMD EPYC).", "r²SCAN relaxation of the stack in our DFT code, 10 runs (267 atoms): 258 to 478 s each on 16 vCPUs (AMD EPYC, Intel Xeon)."]}